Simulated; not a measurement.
{"formula": "Ba8Ni2Ag", "space_group": "C2/m", "property": "magnetic ground state among collinear orders", "method": {"name": "r²SCAN", "program": "dft", "known_error": "On metals of V to Ni other than oxides and halides in our tests, it told rightly whether a magnet has a net moment or is an antiferromagnet in 82 of 96, made strong magnets' net moments 14% too large on average, and gave moments to 13 of 22 that have no magnetic order. Its competing phases and elements may have used any of our builds. Put on one zero, their energies agreed within 0.13 meV per atom in nine of ten, but about one magnetic run in fifty ended in another state."}, "notes": ["The moments are spins alone, and a site's is that within a sphere whose radius is about 0.4 of its atom's shortest bond.", "The polarisation is averaged over about 0.1 eV."], "caution": "Some of these results are doubtful; see the notes after them.", "structure": {"cell": {"a": 14.432, "b": 11.236, "c": 6.678, "beta": 91.96}, "sites": [["Ba", "4i", 0.1827, 0, 0.7314], ["Ba", "4i", 0.3963, 0, 0.2545], ["Ba", "8j", 0.1127, 0.2317, 0.2376], ["Ni", "4i", 0.3895, 0, 0.7559], ["Ag", "2a", 0, 0, 0]], "relaxed_in": "r²SCAN", "starting_structure": "a calculated one from the Alexandria database"}, "values": {"magnetic_order": "ferromagnetic", "kind_of_order_is_decided_in_this_method": false, "net_moment_μB_per_formula_unit": 0.49, "magnetisation_T": 0.011, "site_moments_μB": {"Ni": 0.04}, "spin_polarisation_at_fermi_level_percent": 4, "list_of_orders": [{"order": "parallel spins", "energy_meV_per_magnetic_atom": -6.4}, {"order": "no moments", "energy_meV_per_magnetic_atom": 0}]}, "ground_state": {"method": "r²SCAN", "program": "dft", "energy_above_hull_meV_per_atom": 93}, "notes_on_the_results": {"notes": ["By their coarse meshes of k-points, the list's energies can be several meV off.", "The magnetic order is undecided, since no order with opposed spins was tried. The values are for parallel spins. DFT often gives a metal weak moments that the real one lacks, so this one's may not be real.", "This is the lowest state found from two collinear starts. The list's distances and energies, per Ni, are from rougher runs with fewer k-points, on the structure relaxed from parallel spins. With the two compared states relaxed and with the full k-points, the best other state lies 7.4 meV per Ni higher. Most of the moment lies outside the spheres of the atoms that count as magnetic, so these energies aren't couplings between those atoms' spins."]}}